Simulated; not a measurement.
{"series": "Capture at the (0/-1) level of interstitials in α-quartz SiO₂", "what_changes": "the atom that is put in", "about": "These values are gathered from the members' own records, and the series may have further members that aren't given here. A pair of members is compared in the methods that have both. The methods disagree on it if two put it in opposite orders, each by more than any stated margin, and it's otherwise too close to tell if one is within that margin. Signs are counted likewise. A percentage is null where the mean size is within the margin. Agreement between methods doesn't show that they're right.", "quantities": [{"quantity": "the level above the valence band, in eV", "methods_and_checks": ["DFT, in supercells of 120 to 224 sites, with the screened hybrid HSE06, r²SCAN with 1/ε∞ of exact exchange (DD-r²SCAN), the middle-range hybrid HISS and plain r²SCAN. Each has its own band edges and its own curves, along the line between the two charges' minima. A small v is a vacancy. HSE06's levels passed their lab check, missing 55 measured ones, mostly in Si, Ge and GaN, by 0.13 eV on average (10% of the gap), while HISS's and r²SCAN's failed it. HSE06's differences within a host missed by 0.14 eV, nearly their own mean size, its only three in oxides were about 0.4 eV too shallow, and no gate oxide or silicon nitride was checked."], "members": [{"member": "H_i", "note": "0 is never the stable charge. Its own record has further notes.", "HSE06": 4.68, "DD-r²SCAN": 6.59, "HISS": 5.5, "r²SCAN": 3.87}, {"member": "Li_i", "note": "0 is never the stable charge. Its own record has further notes.", "HSE06": 6.07, "DD-r²SCAN": 8.0, "HISS": 6.92, "r²SCAN": 5.26}, {"member": "C_i", "note": "Its own record has further notes.", "HSE06": 5.67, "DD-r²SCAN": 7.39, "HISS": 6.39, "r²SCAN": 4.73}, {"member": "N_i", "note": "Its own record has further notes.", "HSE06": 4.88, "DD-r²SCAN": 6.79, "HISS": 5.63, "r²SCAN": 3.98}, {"member": "O_i", "note": "Its own record has further notes.", "HSE06": 4.14, "DD-r²SCAN": 5.82, "HISS": 4.94, "r²SCAN": 3.09}, {"member": "F_i", "note": "Its own record has further notes.", "HSE06": 2.06, "DD-r²SCAN": 3.9, "HISS": 2.72, "r²SCAN": 1.3}, {"member": "Fe_i", "note": "Its own record has further notes.", "HSE06": 6.61, "HISS": 7.47, "r²SCAN": 5.49}, {"member": "Ir_i", "note": "Its own record has further notes.", "HSE06": 5.18, "DD-r²SCAN": 7.3, "HISS": 6.23, "r²SCAN": 4.23}, {"member": "Pt_i", "note": "-1 is never the stable charge. Its own record has further notes.", "HSE06": 6.44, "DD-r²SCAN": 8.18, "HISS": 7.28, "r²SCAN": 5.42}], "agreement": {"margin": 0.03, "all methods": {"on_each_member's_sign": {"agree": 9, "disagree": 0}, "on_each_pair's_order": {"agree": 36, "disagree": 0}}, "HISS against HSE06": {"on_each_member's_sign": {"agree": 9, "disagree": 0}, "on_each_pair's_order": {"agree": 36, "disagree": 0}, "mean_difference": 0.817, "mean_absolute_difference_as_percent_of_the_mean_size": 16.1, "mean_absolute_difference_in_changes_between_members_as_percent_of_their_mean_size": 7.7}, "r²SCAN against HSE06": {"on_each_member's_sign": {"agree": 9, "disagree": 0}, "on_each_pair's_order": {"agree": 36, "disagree": 0}, "mean_difference": -0.929, "mean_absolute_difference_as_percent_of_the_mean_size": 18.3, "mean_absolute_difference_in_changes_between_members_as_percent_of_their_mean_size": 9.2}, "DD-r²SCAN against HSE06": {"on_each_member's_sign": {"agree": 8, "disagree": 0}, "on_each_pair's_order": {"agree": 28, "disagree": 0}, "mean_difference": 1.86, "mean_absolute_difference_as_percent_of_the_mean_size": 38.0, "mean_absolute_difference_in_changes_between_members_as_percent_of_their_mean_size": 10.8}}}, {"quantity": "the mean of the two charges' relaxation energies, in eV", "methods_and_checks": ["DFT, in supercells of 120 to 224 sites, with the screened hybrid HSE06, r²SCAN with 1/ε∞ of exact exchange (DD-r²SCAN), the middle-range hybrid HISS and plain r²SCAN. Each has its own band edges and its own curves, along the line between the two charges' minima. A small v is a vacancy. These missed their lab check: 20 in HSE06, mostly in GaN, were too large by 0.17 eV on average (53% of their mean), as an offset and not a factor, though changes within a host were good to 28%."], "members": [{"member": "H_i", "note": "0 is never the stable charge. Its own record has further notes.", "HSE06": 2.64, "DD-r²SCAN": 2.82, "HISS": 2.84, "r²SCAN": 2.51}, {"member": "Li_i", "note": "0 is never the stable charge. Its own record has further notes. r²SCAN's rests on an extended curve.", "HSE06": 2.36, "DD-r²SCAN": 2.57, "HISS": 2.55, "r²SCAN": 2.2}, {"member": "C_i", "note": "Its own record has further notes.", "HSE06": 1.95, "DD-r²SCAN": 2.08, "HISS": 2.05, "r²SCAN": 1.88}, {"member": "N_i", "note": "Its own record has further notes.", "HSE06": 2.28, "DD-r²SCAN": 2.42, "HISS": 2.38, "r²SCAN": 2.18}, {"member": "O_i", "note": "Its own record has further notes. HSE06's, DD-r²SCAN's, HISS's and r²SCAN's rest on an extended curve.", "HSE06": 4.92, "DD-r²SCAN": 5.17, "HISS": 5.4, "r²SCAN": 4.25}, {"member": "F_i", "note": "Its own record has further notes. r²SCAN's rests on an extended curve.", "HSE06": 1.65, "DD-r²SCAN": 2.31, "HISS": 2.17, "r²SCAN": 1.21}, {"member": "Fe_i", "note": "Its own record has further notes.", "HSE06": 1.32, "HISS": 1.27, "r²SCAN": 1.31}, {"member": "Ir_i", "note": "Its own record has further notes.", "HSE06": 1.3, "DD-r²SCAN": 1.34, "HISS": 1.33, "r²SCAN": 1.28}, {"member": "Pt_i", "note": "-1 is never the stable charge. Its own record has further notes. HSE06's, HISS's and r²SCAN's rest on an extended curve.", "HSE06": 2.09, "DD-r²SCAN": 2.24, "HISS": 2.25, "r²SCAN": 2.06}], "agreement": {"margin": 0.03, "all methods": {"on_each_member's_sign": {"agree": 9, "disagree": 0}, "on_each_pair's_order": {"agree": 30, "disagree": 4, "too_close_to_tell": 2}}, "HISS against HSE06": {"on_each_member's_sign": {"agree": 9, "disagree": 0}, "on_each_pair's_order": {"agree": 34, "disagree": 1, "too_close_to_tell": 1}, "mean_difference": 0.192, "mean_absolute_difference_as_percent_of_the_mean_size": 8.9, "mean_absolute_difference_in_changes_between_members_as_percent_of_their_mean_size": 19.4}, "r²SCAN against HSE06": {"on_each_member's_sign": {"agree": 9, "disagree": 0}, "on_each_pair's_order": {"agree": 32, "disagree": 2, "too_close_to_tell": 2}, "mean_difference": -0.181, "mean_absolute_difference_as_percent_of_the_mean_size": 7.9, "mean_absolute_difference_in_changes_between_members_as_percent_of_their_mean_size": 20.9}, "DD-r²SCAN against HSE06": {"on_each_member's_sign": {"agree": 8, "disagree": 0}, "on_each_pair's_order": {"agree": 26, "disagree": 2}, "mean_absolute_difference_as_percent_of_the_mean_size": 9.2, "mean_absolute_difference_in_changes_between_members_as_percent_of_their_mean_size": 16.3}}}, {"quantity": "the classical barrier to capturing an electron, in eV, where the level is in the gap and the curves give one under 2.5", "methods_and_checks": ["DFT, in supercells of 120 to 224 sites, with the screened hybrid HSE06, r²SCAN with 1/ε∞ of exact exchange (DD-r²SCAN), the middle-range hybrid HISS and plain r²SCAN. Each has its own band edges and its own curves, along the line between the two charges' minima. A small v is a vacancy. These missed their lab check: half of 16 in HSE06 were 0.12 to 2.3 eV where the measured activation energy is under 0.09, so a high one doesn't show that the real capture is slow."], "members": [{"member": "H_i", "note": "0 is never the stable charge. Its own record has further notes.", "HSE06": 0.07, "r²SCAN": 0.01}, {"member": "Li_i", "note": "0 is never the stable charge. Its own record has further notes. r²SCAN's rests on an extended curve.", "DD-r²SCAN": 0.05}, {"member": "C_i", "note": "Its own record has further notes.", "HSE06": 0.07, "r²SCAN": 0.02}, {"member": "N_i", "note": "Its own record has further notes."}, {"member": "O_i", "note": "Its own record has further notes. HSE06's, HISS's and r²SCAN's rest on an extended curve."}, {"member": "F_i", "note": "Its own record has further notes. HSE06's is over 2.5."}, {"member": "Fe_i", "note": "Its own record has further notes. HSE06's and HISS's rest on an extended curve.", "HSE06": 0.08, "HISS": 0.0}, {"member": "Ir_i", "note": "Its own record has further notes."}, {"member": "Pt_i", "note": "-1 is never the stable charge. Its own record has further notes. HISS's and r²SCAN's rest on an extended curve.", "HSE06": 0.09, "DD-r²SCAN": 0.0, "HISS": 0.06}]}, {"quantity": "the classical barrier to capturing a hole, in eV, where the level is in the gap and the curves give one under 2.5", "methods_and_checks": ["DFT, in supercells of 120 to 224 sites, with the screened hybrid HSE06, r²SCAN with 1/ε∞ of exact exchange (DD-r²SCAN), the middle-range hybrid HISS and plain r²SCAN. Each has its own band edges and its own curves, along the line between the two charges' minima. A small v is a vacancy. These missed their lab check: half of 16 in HSE06 were 0.12 to 2.3 eV where the measured activation energy is under 0.09, so a high one doesn't show that the real capture is slow."], "members": [{"member": "H_i", "note": "0 is never the stable charge. Its own record has further notes. HSE06's and HISS's rest on an extended curve."}, {"member": "Li_i", "note": "0 is never the stable charge. Its own record has further notes. HSE06's is not found, as too few points count."}, {"member": "C_i", "note": "Its own record has further notes. HSE06's is over 2.5."}, {"member": "N_i", "note": "Its own record has further notes."}, {"member": "O_i", "note": "Its own record has further notes.", "HSE06": 0.09, "r²SCAN": 0.02}, {"member": "F_i", "note": "Its own record has further notes. DD-r²SCAN's and r²SCAN's rest on an extended curve.", "r²SCAN": 0.06}, {"member": "Fe_i", "note": "Its own record has further notes. HSE06's is over 2.5."}, {"member": "Ir_i", "note": "Its own record has further notes. HSE06's is over 2.5."}, {"member": "Pt_i", "note": "-1 is never the stable charge. Its own record has further notes. HSE06's is over 2.5."}]}]}